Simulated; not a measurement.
{"formula": "Ti4Au2In5", "space_group": "P2/m", "property": "magnetic ground state among collinear orders", "method": {"name": "r²SCAN", "program": "dft", "known_error": "On metals with no moment on V to Ni or in an f shell in our tests, it told rightly whether a magnet has a net moment or is an antiferromagnet in 4 of 7, gave moments to 7 of 18 that have no magnetic order, and made weak magnets' moments several times too large. Its competing phases and elements may have used any of our builds. Put on one zero, their energies agreed within 0.13 meV per atom in nine of ten, but about one magnetic run in fifty ended in another state."}, "notes": ["The moments are spins alone, and a site's is that within a sphere whose radius is about 0.4 of its atom's shortest bond.", "A label such as Ti1 counts that element's sites, in the structure's order.", "The values with spin–orbit coupling rest on a further run, with no atom moved and the spins started along c. All the others leave it out.", "r²SCAN can give a metal moments that are too large, or that the real one lacks, and can choose the wrong order."], "caution": "Some of these results are doubtful; see the notes after them.", "values": {"magnetic_order": "antiferromagnetic", "kind_of_order_is_decided_in_this_method": true, "net_moment_μB_per_formula_unit": 0.0, "site_moments_μB": {"Ti1": [0.83, -0.83], "Ti2": [0.75, -0.75], "Au": [0.05, -0.05]}, "with_spin_orbit": {"sizes_of_spin_moments_μB": {"Ti": 0.78}}, "without_it_on_the_same_k_points": {"sizes_of_spin_moments_μB": {"Ti": 0.78}}, "list_of_orders": [{"order": "the ground state's order (spins opposed in none of the Ti1–Ti1 pairs at 3.06 Å, all of the Ti2–Ti2 pairs at 3.79 Å, none of the Ti1–Ti1 pairs at 3.91 Å, all at 3.94 Å and none of the Ti1–Ti2 pairs at 4.15 Å)", "energy_meV_per_magnetic_atom": -12.5}, {"order": "spins opposed in none of the Ti1–Ti1 pairs at 3.06 Å, none of the Ti2–Ti2 pairs at 3.79 Å, all of the Ti1–Ti1 pairs at 3.91 Å, all at 3.94 Å and all of the Ti1–Ti2 pairs at 4.15 Å", "energy_meV_per_magnetic_atom": -10.3}, {"order": "spins opposed in none of the Ti1–Ti1 pairs at 3.06 Å, all of the Ti2–Ti2 pairs at 3.79 Å, all of the Ti1–Ti1 pairs at 3.91 Å, all at 3.94 Å and none of the Ti1–Ti2 pairs at 4.15 Å", "energy_meV_per_magnetic_atom": -7.8}, {"order": "spins opposed in none of the Ti1–Ti1 pairs at 3.06 Å, none of the Ti2–Ti2 pairs at 3.79 Å, none of the Ti1–Ti1 pairs at 3.91 Å, none at 3.94 Å and all of the Ti1–Ti2 pairs at 4.15 Å (0.4 to 0.8 μB on Ti)", "energy_meV_per_magnetic_atom": 0}, {"order": "spins opposed in all of the Ti1–Ti1 pairs at 3.06 Å, none of the Ti2–Ti2 pairs at 3.79 Å, none of the Ti1–Ti1 pairs at 3.91 Å, all at 3.94 Å and none of the Ti1–Ti2 pairs at 4.15 Å (0.2 to 0.6 μB on Ti)", "energy_meV_per_magnetic_atom": 22}]}, "structure": {"cell": {"a": 7.48, "b": 3.062, "c": 9.424, "beta": 94.37}, "sites": [["Ti", "2m", 0.2574, 0, 0.5673], ["Ti", "2m", 0.3101, 0, 0.1246], ["Au", "2n", 0.4244, 0.5, 0.362], ["In", "1b", 0, 0.5, 0], ["In", "2n", 0.044, 0.5, 0.3233], ["In", "2n", 0.338, 0.5, 0.8536]], "relaxed_in": "r²SCAN", "starting_structure": "a calculated one from the Alexandria database"}, "ground_state": {"method": "r²SCAN", "program": "dft", "energy_above_hull_meV_per_atom": 46}, "notes_on_the_results": {"notes": ["By their coarse meshes of k-points, the list's energies can be several meV off.", "Spins are parallel out to 3.06 Å, and opposed in all of the Ti2–Ti2 pairs at 3.82 Å and in none of the Ti1–Ti1 pairs at 3.93 Å.", "This is the lowest state found from 35 collinear starts. The list's distances and energies, per Ti, are from rougher runs with fewer k-points, on the structure relaxed from parallel spins. With the two compared states relaxed and with the full k-points, this state lies 13.0 meV per Ti below the state that parallel spins led to. Some spins of a parallel start turned over by themselves, so there is no relaxed parallel state to compare with. The list leaves out further states, from −7.6 up."]}}